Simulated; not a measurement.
{"formula": "BiZn2SbO6", "space_group": "R3", "property": "relaxed structure and formation energy", "method": {"name": "r²SCAN", "program": "dft", "known_error": "On oxides and halides in our tests, it missed measured formation enthalpies by 0.07 eV per atom and volumes by 1% on average. Its competing phases and elements may have used any of our builds. Put on one zero, their energies agreed within 0.13 meV per atom in nine of ten, but about one magnetic run in fifty ended in another state."}, "notes": ["The values with spin–orbit coupling rest on a further run, with no atom moved. All the others leave it out. In our tests on four compounds of Pb, formation energies lay 0.12 eV per atom below measured enthalpies on average without the coupling, and 0.03 below with it.", "The hull is built from a list of measured and predicted phases of these elements, in the same method. Most of those were relaxed by a learned potential and then loosely by DFT, which in a few left the potential's cell as it was.", "Without spin–orbit coupling, which lowers free atoms of Tl, Pb, Bi and Po, the cohesive energy is too high.", "A label such as Zn1 counts that element's sites, in the structure's order.", "With spin–orbit coupling a gap in r²SCAN is usually too narrow, so it needn't be nearer the real one than the gap without."], "values": {"formation_energy_eV_per_atom": -1.504, "energy_above_hull_meV_per_atom": 60, "cohesive_energy_eV_per_atom": 3.99, "band_gap_eV": 2.79, "gap_is_direct": false, "least_direct_gap_eV": 3.2, "density_g_per_cm3": 7.02, "volume_Å3_per_atom": 13.18, "magnetic_order": "none", "formation_energy_with_spin_orbit_eV_per_atom": -1.448, "band_gap_with_spin_orbit_eV": 2.6, "least_direct_gap_with_spin_orbit_eV": 3.0, "dimensions_of_bonding": 3, "is_polar": true, "nearest_neighbours_Å": {"Zn–O": 1.91, "Sb–O": 2.0, "Bi–O": 2.23}, "neighbours": {"Bi": "6 O (3 at 2.23 and 3 at 2.57 Å)", "Zn1": "6 O (3 at 2.02 and 3 at 2.24 Å) [ZnO₆ octahedron, uneven bonds, angles 79 to 105°]", "Zn2": "3 O at 1.91 Å [ZnO₃ trigonal plane]", "Sb": "6 O at 2.00 Å [SbO₆ octahedron, angles 86 to 93°]", "O1": "1 Sb at 2.00 Å, 1 Zn at 2.02 Å and 1 Bi at 2.23 Å", "O2": "2 Zn at 1.91 and 2.24 Å, 1 Sb at 2.00 Å and 1 Bi at 2.57 Å"}, "shortest_distances_of_other_pairs_Å": {"Zn–Sb": 3.09, "Bi–Zn": 3.27, "Zn–Zn": 3.34, "Bi–Sb": 3.9}, "lowest_mixture_of_other_formulas": [{"formula": "BiSbO4", "space_group": "C2/c", "share_of_atoms": 0.6, "formation_energy_eV_per_atom": -1.516, "structure_is_from": "the Materials Project"}, {"formula": "ZnO", "space_group": "P6_3mc", "share_of_atoms": 0.4, "formation_energy_eV_per_atom": -1.636, "structure_is_from": "the Materials Project"}], "energy_above_that_mixture_meV_per_atom": 60}, "structure": {"cell": {"a": 5.329, "c": 16.085}, "sites": [["Bi", "3a", 0, 0, 0], ["Zn", "3a", 0, 0, 0.2034], ["Zn", "3a", 0, 0, 0.79], ["Sb", "3a", 0, 0, 0.5177], ["O", "9b", 0.0012, 0.6907, 0.5876], ["O", "9b", 0.0294, 0.3424, 0.1171]], "relaxed_in": "r²SCAN", "before_relaxation": {"source": "a calculated one from the Alexandria database", "space_group": "R3", "cell": {"a": 5.408, "c": 16.104}, "sites": [["Bi", "3a", 0, 0, 0], ["Zn", "3a", 0, 0, 0.2024], ["Zn", "3a", 0, 0, 0.7929], ["Sb", "3a", 0, 0, 0.5114], ["O", "9b", 0.0075, 0.6926, 0.5809], ["O", "9b", 0.0297, 0.3417, 0.1096]]}}, "notes_on_the_results": {"notes": ["DFT reaches this structure both by itself and after a learned potential has taken the relaxation's first steps. No distortion of lower symmetry was looked for, except any that an order of spins or orbitals brings, so the crystal may be unstable against one.", "Through its 6 O, Bi shares a face with 1 Zn, and corners with 6 Zn and 6 Sb. Through its 6 O, Zn1 shares a face with 1 Bi, edges with 3 Sb, and corners with 3 Bi and 3 Zn (Zn–O–Zn 107°). Through its 3 O, Zn2 shares corners with 3 Bi, 3 Zn (Zn–O–Zn 107°) and 3 Sb. Through its 6 O, Sb shares edges with 3 Zn, and corners with 6 Bi and 3 Zn.", "The formation energy is relative to rhombohedral Bi, hcp Zn, rhombohedral Sb and O₂ molecules.", "Another structure of this formula, one from the Materials Project in space group P2_1/m, lies 104 meV per atom above the crystal.", "No moments survive from a start with parallel spins.", "The band gap is indirect, from the zone-boundary point k = (0, 0.5, 1) to the zone-boundary point k = (0, 0, 1.5). The least direct gap lies at the zone-boundary point k = (0, 0, 1.5). Here k is in the reciprocal axes of the conventional cell.", "Without spin–orbit coupling, a wide gap in r²SCAN of an oxide of Bi is typically within about 10% of the measured edge of absorption."]}, "run_times": {"relaxation_and_ground_state": ["The learned potential PET-MAD, first guess at the structure, which DFT may not use (10 atoms): 13 s on 4 vCPUs (AMD EPYC).", "r²SCAN single point, 4 runs (10 atoms): from 7 s (4×4×4 k-mesh) to 20 s (320 k-points) on 4 vCPUs (AMD EPYC), summing to 45 s.", "r²SCAN relaxation, 2 runs (10 atoms): 13 s (4×4×4 k-mesh, 6 steps) and 17 s (81 k-points, 8 steps) on 4 vCPUs (AMD EPYC).", "r²SCAN single point with band energies, 2 runs (10 atoms, 81 k-points): 10 s (bands at 32 k-points) and 14 s (bands at 89 k-points) on 4 vCPUs (AMD EPYC).", "r²SCAN+SOC single point with band energies (10 atoms, 4×4×4 k-mesh, bands at 9 k-points): 16 s on 4 vCPUs (AMD EPYC).", "r²SCAN+SOC single point with band energies (10 atoms, 4×4×4 k-mesh, with a search for the band edges over many further k-points): 9 s on 16 vCPUs (AMD EPYC).", "Together these used 11 vCPU-minutes."]}}